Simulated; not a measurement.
{"formula": "Hf4AuC2N", "space_group": "R-3m", "property": "plasma frequency and Fermi velocity", "method": {"name": "r²SCAN", "program": "The DFT code and BoltzTraP2 26.3.1", "known_error": "In our tests on 28 metals, its plasma frequencies missed the measured ones by 13% in the median and were mostly too high, most of all in the magnets Fe and FeSn, at 1.7 and 2.6 times the measured."}, "notes": ["BoltzTraP2 interpolated the bands from 198 irreducible k-points. The sums over the Fermi surface are at 300 K, without spin–orbit coupling. The plasma frequency is Drude's, unscreened. All electrons are taken to have one mean free path λ, which isn't calculated. Correlations that make electrons heavier are left out."], "values": {"plasma_frequency_eV": 4.15, "rms_fermi_velocity_1e5_m_per_s": 4.94, "resistivity_times_mean_free_path_1e-16_ohm_m2": 15.1, "lowest_plasma_frequency_eV": 2.78, "highest_plasma_frequency_eV": 4.68, "resistivity_times_mean_free_path_along_best_axis_1e-16_ohm_m2": 11.8, "resistivity_times_mean_free_path_along_worst_axis_1e-16_ohm_m2": 33.4}, "structure": {"cell": {"a": 3.263, "c": 36.946}, "sites": [["Hf", "6c", 0, 0, 0.1303], ["Hf", "6c", 0, 0, 0.3938], ["Au", "3a", 0, 0, 0], ["C", "6c", 0, 0, 0.2386], ["N", "3b", 0, 0, 0.5]], "relaxed_in": "r²SCAN", "starting_structure": "a calculated one, made by putting other elements into a structure from the Materials Project or the Crystallography Open Database and relaxing it with the learned potential PET-OMat"}, "ground_state": {"method": "r²SCAN", "program": "dft", "energy_above_hull_meV_per_atom": 37, "magnetic_order": "none"}, "notes_on_the_results": {"notes": ["The plasma frequency is 4.68 eV in the ab plane and 2.78 along c, with a root mean square of 4.15. On their own k-mesh, these sums have 0.38 states per eV and atom at the Fermi level.", "The resistivity times λ is 11.8 × 10⁻¹⁶ Ω m² in the ab plane and 33.4 along c, with a harmonic mean of 15.1."]}, "run_times": {"this_property": ["r²SCAN single point with band energies, 2 runs (8 atoms, 432 k-points): 14 s (bands at 72 k-points) and 20 s (bands at 198 k-points) on 4 vCPUs (AMD EPYC).", "r²SCAN single point with band energies (8 atoms, 432 k-points, bands at 320 k-points): 14 s on 16 vCPUs (AMD EPYC).", "BoltzTraP2, band interpolation and Boltzmann transport, 2 runs (8 atoms): 5 s (3 bands, 72 irreducible k-points) and 6 s (4 bands, 198 irreducible k-points) on 4 vCPUs (AMD EPYC).", "Together these used 6.7 vCPU-minutes."]}}